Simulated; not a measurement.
{"formula": "NaTm(CO3)2", "space_group": "C2/c", "property": "band gap", "method": {"name": "HSE06, without phonons or spin–orbit coupling", "program": "our DFT code"}, "notes": ["Real 4f levels can lie within the gap, and absorb light below it.", "Coordinates of k are in the reciprocal axes of the conventional cell.", "The remaining notes are on the crystal's structure and ground state.", "Tm is calculated as trivalent, with its 4f electrons held in the core, so their moment and levels are left out. Its PAW file is pslibrary's, regenerated with an added f projector that was set by agreement with VASP.", "Tm's empty 4f level may really lie below the conduction band, and narrow the gap."], "caution": "The crystal's structure or ground state is in some doubt; see the notes after the results.", "values": {"band_gap_eV": 6.19, "gap_type": "direct", "valence_top_at": "zone-boundary point k = (0, 1, 0)", "conduction_bottom_at": "zone-boundary point k = (0, 1, 0)", "least_direct_gap_eV": 6.19}, "structure": {"cell": {"a": 7.374, "b": 9.865, "c": 6.766, "beta": 106.33}, "sites": [["Na", "4e", 0, 0.1017, 0.25], ["Tm", "4e", 0, 0.5775, 0.25], ["C", "8f", 0.2305, 0.3549, 0.2429], ["O", "8f", 0.0835, 0.3877, 0.0913], ["O", "8f", 0.2013, 0.0513, 0.6279], ["O", "8f", 0.2106, 0.2664, 0.7415]], "relaxed_in": "r²SCAN", "starting_structure": "a calculated one from the Alexandria database"}, "ground_state": {"method": "r²SCAN", "program": "our DFT code", "energy_above_hull_meV_per_atom": 0, "band_gap_eV": 4.9, "magnetic_order_without_4f_moments": "none"}, "notes_on_the_results": {"notes": ["The remaining notes are on the crystal's structure and ground state.", "Learned potentials relaxed some other structures of this formula and put them higher, and DFT didn't calculate them, so one may still be lower."], "on_the_method": {"known_error": "In our tests on 19 crystals other than halides to which it gave over 6 eV, HSE06 missed the measured gap, mostly an edge of absorption, by 0.65 eV on average, and was usually too narrow."}}, "run_times": {"this_property": ["Our DFT code, HSE06 single point with band energies (20 atoms, 3×3×3 k-mesh, bands at 5 k-points): 65 s on 16 vCPUs (Intel Xeon)."]}}